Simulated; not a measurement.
{"formula": "Sc5Pt6In", "space_group": "Immm", "property": "relaxed structure and formation energy", "method": {"name": "r²SCAN", "program": "our DFT code", "known_error": "On alloys and other crystals with few anions or none in our tests, it missed measured formation enthalpies by 0.05 eV per atom and volumes by 1.5% on average. Its competing phases and elements may have used any of our builds. Put on one zero, their energies agreed within 0.13 meV per atom in nine of ten, but about one magnetic run in fifty ended in another state."}, "notes": ["A learned potential took the relaxation's first steps, and DFT finished it. No distortion of lower symmetry was looked for, except any that an order of spins or orbitals brings, so the crystal may be unstable against one.", "The values with spin–orbit coupling rest on a further run, with no atom moved. All the others leave it out. In our tests on six compounds, our DFT code and VASP differed by 0.01 eV per atom on average in the coupling's effect on the formation energy.", "The hull is built from a list of measured and predicted phases of these elements, in the same method. Most of those were relaxed by a learned potential and then loosely by DFT, which in a few left the potential's cell as it was.", "In our tests the cohesive energies of 22 transition metals missed by 0.4 eV per atom on average, and a compound carries its elements' errors in proportion.", "The states at the Fermi level are averaged over about 0.1 eV.", "A label such as Sc1 counts that element's sites, in the structure's order.", "The formation energy is relative to hcp Sc (ferromagnetic in r²SCAN, unlike the real metal; the moments lower that metal by about 40 meV per Sc atom), fcc Pt and tetragonal In.", "Our list of phases has no other structure of this formula, so none was compared."], "values": {"formation_energy_eV_per_atom": -1.219, "energy_above_hull_meV_per_atom": 4, "cohesive_energy_eV_per_atom": 5.94, "band_gap_eV": 0.0, "states_at_fermi_level_per_eV_per_atom": 0.47, "unenhanced_sommerfeld_coefficient_mJ_per_K2_per_mol_of_atoms": 1.1, "density_g_per_cm3": 11.81, "volume_Å3_per_atom": 17.69, "magnetic_order": "none", "formation_energy_with_spin_orbit_eV_per_atom": -1.186, "band_gap_with_spin_orbit_eV": 0.0, "states_at_fermi_level_with_spin_orbit_per_eV_per_atom": 0.49, "dimensions_of_bonding": 3, "is_polar": false, "nearest_neighbours_Å": {"Sc–Pt": 2.77, "Pt–In": 2.92}, "neighbours": {"Sc1": "8 Pt (4 at 2.77 and 4 at 2.89 Å), 4 Sc at 3.29 Å and 2 In at 3.30 Å", "Sc2": "8 Pt (2 at 2.81, 2 at 2.85 and 4 at 2.88 Å), 2 In at 3.21 Å and 4 Sc (2 at 3.30 and 2 at 3.32 Å)", "Sc3": "8 Pt (2 at 2.78, 2 at 2.79 and 4 at 2.81 Å) and 6 Sc (2 at 3.29, 2 at 3.30 and 2 at 3.32 Å)", "Pt1": "6 Sc (2 at 2.77, 2 at 2.79 and 2 at 2.85 Å), 2 In at 2.92 Å and 5 Pt (1 at 3.04 and 4 at 3.34 Å)", "Pt2": "7 Sc at 2.78 to 2.89 Å, 1 In at 2.95 Å and 6 Pt at 3.15 to 3.41 Å", "In": "8 Pt (4 at 2.92 and 4 at 2.95 Å) and 6 Sc (4 at 3.21 and 2 at 3.30 Å)"}, "lowest_mixture_of_other_formulas": [{"formula": "ScPt", "space_group": "Cmcm", "share_of_atoms": 0.5, "formation_energy_eV_per_atom": -1.32, "structure_is_from": "OQMD"}, {"formula": "Sc2Pt3In", "space_group": "P-3m1", "share_of_atoms": 0.5, "formation_energy_eV_per_atom": -1.127, "structure_is_from": "our own calculations"}], "energy_above_that_mixture_meV_per_atom": 4}, "structure": {"cell": {"a": 4.632, "b": 6.599, "c": 13.893}, "sites": [["Sc", "2a", 0, 0, 0], ["Sc", "4i", 0, 0, 0.3401], ["Sc", "4j", 0.5, 0, 0.1685], ["Pt", "4h", 0, 0.2696, 0.5], ["Pt", "8l", 0, 0.2415, 0.1731], ["In", "2d", 0.5, 0, 0.5]], "relaxed_in": "r²SCAN", "before_relaxation": {"source": "a calculated one from the Alexandria database", "space_group": "Immm", "cell": {"a": 4.67, "b": 6.598, "c": 14.014}, "sites": [["Sc", "2a", 0, 0, 0], ["Sc", "4i", 0, 0, 0.3402], ["Sc", "4j", 0.5, 0, 0.1683], ["Pt", "4h", 0, 0.2697, 0.5], ["Pt", "8l", 0, 0.2411, 0.1735], ["In", "2d", 0.5, 0, 0.5]]}}, "notes_on_the_results": {"notes": ["The ScPt in the mixture lies 15 meV per atom below a measured form, which is in space group Pm-3m (COD 1523662).", "The relaxed crystal is itself among the listed phases, one from Alexandria.", "No lower state came from starting with parallel spins."]}, "run_times": {"relaxation_and_ground_state": ["The learned potential PET-MAD, first guess at the structure, which DFT may not use (12 atoms): 13 s on 4 vCPUs (AMD EPYC).", "Our DFT code, r²SCAN single point, 4 runs (12 atoms): from 19 s to 43 s (both of those: 144 k-points, spin-polarised, light settings) on 4 vCPUs (Intel Xeon), summing to 1.9 min.", "Our DFT code, r²SCAN single point (12 atoms, 432 k-points): 9 s on 16 vCPUs (AMD EPYC).", "Our DFT code, r²SCAN relaxation (12 atoms, 200 k-points, 6 steps): 12 s on 16 vCPUs (AMD EPYC).", "Our DFT code, r²SCAN single point with band energies (12 atoms, 192 k-points, bands at 175 k-points): 17 s on 16 vCPUs (Intel Xeon).", "Our DFT code, r²SCAN single point with density of states (12 atoms, 135 k-points, 1,080-point k-mesh for the density of states): 24 s on 16 vCPUs (Intel Xeon).", "Our DFT code, r²SCAN+SOC single point with density of states (12 atoms, 135 k-points, 1,080-point k-mesh for the density of states): 95 s on 16 vCPUs (Intel Xeon).", "Together these used 50 vCPU-minutes."]}}